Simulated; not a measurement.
{"formula": "Mg4CdS5", "space_group": "P3m1", "property": "infrared spectrum", "method": {"name": "r²SCAN, from the harmonic vibrations at Γ and the Born charges", "program": "dft", "known_error": "In our tests of r²SCAN on 200 measured infrared and Raman lines of 41 crystals, half of the frequencies were within 1.6% and nine in ten within 7%, soft ones worst, but no intensity was compared with a measurement."}, "notes": ["By symmetry, the optical modes are 19A1 + 19E, seen in both Raman and infrared spectra.", "Only a few kinds of bond are examined in naming a mode's motion, so it may also stretch others.", "The lines are at their harmonic, transverse frequencies. Stability away from Γ wasn't calculated. Intensities are areas, averaged over directions and for a mole of the formula as it's written. A relative one has the largest as 100. Brackets give the direction of the field that is absorbed. Only the main shares of the kinetic energy are given.", "The remaining notes are on the crystal's structure and ground state.", "The gap in r²SCAN is typically 20 to 30% too narrow, by our tests."], "values": {"infrared_active_lines": 38, "strongest_line_cm-1": 333, "its_intensity_km_per_mol": 1086, "total_intensity_km_per_mol": 3651, "highest_polar_longitudinal_frequency_cm-1": 423, "lines": [{"frequency_cm-1": 26, "symmetry": "E (⊥ c)", "relative_intensity": 0, "raman_active": true, "kinetic_energy": "Cd 44%, S 37%, Mg 19%"}, {"frequency_cm-1": 26, "symmetry": "E (⊥ c)", "relative_intensity": 0, "raman_active": true, "kinetic_energy": "S 44%, Cd 29%, Mg 27%"}, {"frequency_cm-1": 42, "symmetry": "E (⊥ c)", "relative_intensity": 0, "raman_active": true, "kinetic_energy": "S 41%, Cd 33%, Mg 26%"}, {"frequency_cm-1": 55, "symmetry": "E (⊥ c)", "relative_intensity": 0, "raman_active": true, "kinetic_energy": "S 55%, Mg 42%"}, {"frequency_cm-1": 60, "symmetry": "A1 (∥ c)", "relative_intensity": 0, "raman_active": true, "kinetic_energy": "S 45%, Mg 29%, Cd 27%"}, {"frequency_cm-1": 61, "symmetry": "A1 (∥ c)", "relative_intensity": 0, "raman_active": true, "kinetic_energy": "S 40%, Cd 37%, Mg 23%"}, {"frequency_cm-1": 63, "symmetry": "E (⊥ c)", "relative_intensity": 0, "raman_active": true, "kinetic_energy": "S 47%, Mg 35%, Cd 17%"}, {"frequency_cm-1": 68, "symmetry": "E (⊥ c)", "relative_intensity": 0, "raman_active": true, "kinetic_energy": "S 55%, Mg 42%"}, {"frequency_cm-1": 79, "symmetry": "E (⊥ c)", "relative_intensity": 0, "raman_active": true, "kinetic_energy": "S 55%, Mg 44%"}, {"frequency_cm-1": 87, "symmetry": "E (⊥ c)", "relative_intensity": 0, "raman_active": true, "kinetic_energy": "S 55%, Mg 44%"}, {"frequency_cm-1": 92, "symmetry": "E (⊥ c)", "relative_intensity": 0, "raman_active": true, "kinetic_energy": "S 55%, Mg 45%"}, {"frequency_cm-1": 106, "symmetry": "A1 (∥ c)", "relative_intensity": 0, "raman_active": true, "kinetic_energy": "Cd 38%, S 38%, Mg 24%"}, {"frequency_cm-1": 133, "symmetry": "A1 (∥ c)", "relative_intensity": 0, "raman_active": true, "kinetic_energy": "S 54%, Mg 40%"}, {"frequency_cm-1": 172, "symmetry": "A1 (∥ c)", "relative_intensity": 0, "raman_active": true, "kinetic_energy": "S 51%, Mg 39%"}, {"frequency_cm-1": 186, "symmetry": "A1 (∥ c)", "relative_intensity": 2, "raman_active": true, "kinetic_energy": "S 45%, Mg 35%, Cd 20%"}, {"frequency_cm-1": 206, "symmetry": "A1 (∥ c)", "relative_intensity": 2, "raman_active": true, "kinetic_energy": "S 51%, Mg 38%"}, {"frequency_cm-1": 236, "symmetry": "A1 (∥ c)", "relative_intensity": 0, "raman_active": true, "kinetic_energy": "S 56%, Mg 40%"}, {"frequency_cm-1": 249, "symmetry": "E (⊥ c)", "relative_intensity": 0, "raman_active": true, "kinetic_energy": "S 81%, Cd 19%", "motion": "stretches Cd–S"}, {"frequency_cm-1": 250, "symmetry": "E (⊥ c)", "relative_intensity": 31, "raman_active": true, "kinetic_energy": "S 81%, Cd 19%", "motion": "stretches Cd–S"}, {"frequency_cm-1": 260, "symmetry": "A1 (∥ c)", "relative_intensity": 3, "raman_active": true, "kinetic_energy": "S 62%, Mg 36%"}, {"frequency_cm-1": 287, "symmetry": "A1 (∥ c)", "relative_intensity": 28, "raman_active": true, "kinetic_energy": "S 87%", "motion": "stretches Cd–S"}, {"frequency_cm-1": 297, "symmetry": "A1 (∥ c)", "relative_intensity": 0, "raman_active": true, "kinetic_energy": "S 89%", "motion": "stretches Cd–S"}, {"frequency_cm-1": 326, "symmetry": "A1 (∥ c)", "relative_intensity": 72, "raman_active": true, "kinetic_energy": "Mg 55%, S 45%", "motion": "stretches Mg–S"}, {"frequency_cm-1": 328, "symmetry": "E (⊥ c)", "relative_intensity": 0, "raman_active": true, "kinetic_energy": "Mg 55%, S 45%", "motion": "stretches Mg–S"}, {"frequency_cm-1": 328, "symmetry": "E (⊥ c)", "relative_intensity": 0, "raman_active": true, "kinetic_energy": "Mg 56%, S 44%", "motion": "stretches Mg–S"}, {"frequency_cm-1": 329, "symmetry": "E (⊥ c)", "relative_intensity": 0, "raman_active": true, "kinetic_energy": "Mg 56%, S 44%", "motion": "stretches Mg–S"}, {"frequency_cm-1": 331, "symmetry": "E (⊥ c)", "relative_intensity": 2, "raman_active": true, "kinetic_energy": "Mg 56%, S 44%", "motion": "stretches Mg–S"}, {"frequency_cm-1": 332, "symmetry": "E (⊥ c)", "relative_intensity": 1, "raman_active": true, "kinetic_energy": "Mg 57%, S 43%", "motion": "stretches Mg–S"}, {"frequency_cm-1": 333, "symmetry": "E (⊥ c)", "relative_intensity": 100, "raman_active": true, "kinetic_energy": "Mg 57%, S 43%", "motion": "stretches Mg–S"}, {"frequency_cm-1": 335, "symmetry": "E (⊥ c)", "relative_intensity": 39, "raman_active": true, "kinetic_energy": "Mg 57%, S 43%", "motion": "stretches Mg–S"}, {"frequency_cm-1": 335, "symmetry": "E (⊥ c)", "relative_intensity": 41, "raman_active": true, "kinetic_energy": "Mg 56%, S 44%", "motion": "stretches Mg–S"}, {"frequency_cm-1": 343, "symmetry": "A1 (∥ c)", "relative_intensity": 8, "raman_active": true, "kinetic_energy": "Mg 61%, S 39%", "motion": "stretches Mg–S"}, {"frequency_cm-1": 359, "symmetry": "A1 (∥ c)", "relative_intensity": 0, "raman_active": true, "kinetic_energy": "Mg 59%, S 41%", "motion": "stretches Mg–S"}, {"frequency_cm-1": 378, "symmetry": "A1 (∥ c)", "relative_intensity": 0, "raman_active": true, "kinetic_energy": "Mg 57%, S 42%", "motion": "stretches Mg–S"}, {"frequency_cm-1": 393, "symmetry": "A1 (∥ c)", "relative_intensity": 0, "raman_active": true, "kinetic_energy": "Mg 57%, S 43%", "motion": "stretches Mg–S"}, {"frequency_cm-1": 396, "symmetry": "A1 (∥ c)", "relative_intensity": 3, "raman_active": true, "kinetic_energy": "Mg 56%, S 43%", "motion": "stretches Mg–S"}, {"frequency_cm-1": 409, "symmetry": "A1 (∥ c)", "relative_intensity": 1, "raman_active": true, "kinetic_energy": "Mg 57%, S 43%", "motion": "stretches Mg–S"}, {"frequency_cm-1": 416, "symmetry": "A1 (∥ c)", "relative_intensity": 0, "raman_active": true, "kinetic_energy": "Mg 57%, S 43%", "motion": "stretches Mg–S"}]}, "structure": {"cell": {"a": 4.055, "c": 32.621}, "sites": [["Mg", "1a", 0, 0, 0], ["Mg", "1a", 0, 0, 0.1967], ["Mg", "1a", 0, 0, 0.3936], ["Mg", "1a", 0, 0, 0.5905], ["Mg", "1a", 0, 0, 0.7954], ["Mg", "1b", "1/3", "2/3", 0.0983], ["Mg", "1b", "1/3", "2/3", 0.2952], ["Mg", "1b", "1/3", "2/3", 0.4921], ["Cd", "1b", "1/3", "2/3", 0.6916], ["Cd", "1b", "1/3", "2/3", 0.8963], ["S", "1a", 0, 0, 0.1215], ["S", "1a", 0, 0, 0.3184], ["S", "1a", 0, 0, 0.5153], ["S", "1a", 0, 0, 0.72], ["S", "1a", 0, 0, 0.9246], ["S", "1b", "1/3", "2/3", 0.023], ["S", "1b", "1/3", "2/3", 0.2199], ["S", "1b", "1/3", "2/3", 0.4168], ["S", "1b", "1/3", "2/3", 0.6134], ["S", "1b", "1/3", "2/3", 0.8181]], "relaxed_in": "r²SCAN", "starting_structure": "a calculated one from the Alexandria database"}, "ground_state": {"method": "r²SCAN", "program": "dft", "energy_above_hull_meV_per_atom": 21, "magnetic_order": "none"}, "notes_on_the_results": {"notes": ["The Born charges, as means over directions and each element's atoms, are 1.94 for Mg, 2.00 for Cd and −1.95 for S."]}, "run_times": {"this_property": ["r²SCAN DFPT Γ-point phonons, permittivity and Born charges with their ground state (20 atoms, 49 k-points, further k-points of its own for the field's response): 2.1 min on 16 vCPUs (AMD EPYC)."]}}